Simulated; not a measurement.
{"formula": "NaSmCoWO6", "space_group": "P2_1", "property": "altermagnetism and spin splitting", "method": {"name": "r²SCAN+U (U = 2.3 eV on Co and 3 eV on W)", "program": "our DFT code", "known_error": "Its classing of a given order agreed with a second analysis for all 137 antiferromagnets in our tests, so it is as sure as the calculated order and structure."}, "notes": ["The class leaves out the moments of the 4f electrons that are held in the core, and so holds only while those have no order of their own.", "The values leave out spin–orbit coupling.", "The remaining notes are on the crystal's structure and ground state.", "Sm is calculated as trivalent, with its 4f electrons held in the core, so their moment and levels are left out. Its PAW file is pslibrary's, regenerated with an added f projector that was set by agreement with VASP.", "Sm's empty 4f level may really lie below the conduction band, and narrow the gap.", "The ground state's band edges weren't searched for again with spin–orbit coupling, so its gap with that may be too wide. VASP's runs for spin–orbit coupling didn't start from the ground state's filling of the orbitals, and with a U they may have ended in others.", "In our tests on oxides, the gap in r²SCAN with a U missed measured ones by 0.5 eV on average, and was about as often too wide as too narrow.", "With spin–orbit coupling a gap in r²SCAN+U is usually too narrow, so it needn't be nearer the real one than the gap without.", "The ground state's values with spin–orbit coupling are our DFT code's without it, plus the changes that VASP finds in r²SCAN+U, since our DFT code can't add it with our PAW files that hold 4f electrons in the core.", "r²SCAN+U can choose the wrong magnetic order, or give one to a crystal that really has none."], "values": {"is_altermagnet_without_4f_moments": false, "largest_spin_moment_within_a_sphere_without_4f_moments_μB": 2.61, "best_other_order_less_best_altermagnet_meV_per_magnetic_atom": -3.1}, "structure": {"cell": {"a": 5.415, "b": 5.543, "c": 7.83, "beta": 90.3}, "sites": [["Na", "2a", 0.246, 0, 0.0007], ["Sm", "2a", 0.2627, 0.0906, 0.5001], ["Co", "2a", 0.2505, 0.5391, 0.7525], ["W", "2a", 0.2418, 0.535, 0.2328], ["O", "2a", 0.0448, 0.219, 0.7793], ["O", "2a", 0.0715, 0.2414, 0.2148], ["O", "2a", 0.1563, 0.508, 0.4936], ["O", "2a", 0.3302, 0.5652, 0.0107], ["O", "2a", 0.4446, 0.8082, 0.3092], ["O", "2a", 0.4725, 0.835, 0.6927]], "relaxed_in": "r²SCAN+U (U = 2.3 eV on Co and 3 eV on W)", "starting_structure": "a calculated one from the Open Quantum Materials Database"}, "ground_state": {"method": "r²SCAN+U", "program": "our DFT code", "energy_above_hull_meV_per_atom": 0, "magnetic_order_without_4f_moments": "antiferromagnetic"}, "notes_on_the_results": {"notes": ["In the calculated order, spins are opposed in all of the Co–Co pairs at 5.42 Å and in all at 5.47 Å. The real crystal's pattern can be another.", "It isn't an altermagnet, since a translation takes one spin's atoms to the other's, which makes the two spins' bands the same at every k-point. Of the orders that were searched, the best altermagnet lies 3.1 meV per Co higher. That compares the best order of each sort on the structure and k-points of the search's rougher runs, and so leaves out what each gains by relaxing."]}}